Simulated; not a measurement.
{"formula": "CaTaO2N", "space_group": "Pmc2_1", "property": "each d shell's own U and V, and the gap and moments with them", "method": {"name": "linear response for U and V, starting from the crystal as relaxed in r²SCAN", "program": "dft", "settings": {"element": "Ta"}, "run_in": "PBEsol+U+V", "as_run": ["The DFT code calculated U and V by linear response in PBEsol, without spin and with no atom moved, and repeated that until they were self-consistent."], "by_quantity": ["band gap: PBEsol with its own U and V"], "in_general": "U, the repulsion within a d shell, and V, that with the ligands' p shells, come from their occupations' response to shifted levels, self-consistently in PBEsol, on the ground state's structure and magnetic order. A U belongs to its functional and orbitals, here the 2+ ions'. Gaps missed measured ones by 0.7 eV on average. A 3d oxide's valence top can be falsely O p, as in LiCoO₂. The DFT code calculates the states, their responses and each U and V. Our own scripts take means, gaps and orbitals' shares from its outputs, and the middle of any V that it gives only as a range.", "caveats": ["U and V are calculated, but the orbitals on which they act were chosen here partly for giving gaps nearer to some measured ones, perhaps including this crystal's.", "The real crystal has O and N mixed. This is an ordered model of it."]}, "notes": ["The DFT code calculated U and V by linear response in PBEsol, without spin and with no atom moved, and repeated that until they were self-consistent."], "values": {"mean_U_by_linear_response_in_eV": 3.78, "mean_V_to_the_ligands_by_linear_response_in_eV": 1.13, "band_gap_by_PBEsol+U+V_in_eV": 2.27, "largest_moment_of_an_atom_by_PBEsol+U+V_in_μB": 0, "d_share_of_the_valence-band_top_by_PBEsol+U+V_in_%": 5}, "structure": {"cell": {"a": 7.788, "b": 5.559, "c": 5.667}, "sites": [["Ca", "2a", 0, 0.2352, 0], ["Ca", "2b", 0.5, 0.2565, 0.0825], ["Ta", "4c", 0.2543, 0.2645, 0.5469], ["O", "2a", 0, 0.329, 0.5475], ["O", "2b", 0.5, 0.1531, 0.5026], ["O", "4c", 0.2034, 0.0378, 0.2348], ["N", "4c", 0.2953, 0.4643, 0.8154]], "relaxed_in": "r²SCAN", "starting_structure": "a calculated one from the Materials Project"}, "notes_on_the_results": {"notes": ["U: Ta 3.78 eV. V: Ta–N 1.14 eV at 1.91 Å and 1.07 eV at 2.02 Å; Ta–O 1.18 eV at 2.01 Å and 1.03 eV at 2.21 Å, with 1.13 to 1.21 eV at lengths between.", "Raising the d levels of one Ta atom drives electrons out of its shell at 0.385 per eV with the potential held, and at 0.175 once the other electrons have responded. U is roughly the difference of those two rates' reciprocals.", "Occupations of the natural d orbitals, out of 1: Ta, 2.86 electrons, 0.37, 0.32, 0.27, 0.25, 0.23 of each spin.", "Band gap: U and V give 2.27 eV, the same U alone gives 2.01 eV, and plain PBEsol gives 1.63 eV.", "Within 0.3 eV of the k-mesh's band edges, the valence band is 81% N p, 8% O p and 5% Ta d, and the conduction band 88% Ta d and 5% O p. Here d is counted on the 2+ ions' orbitals."]}, "run_times": {"this_calculation": ["PBEsol+U+V self-consistent Hubbard parameters by DFPT with ground states and bands (20 atoms, 2×2×2 k-mesh, 4-point q-mesh): 5.9 min on 16 vCPUs (Intel Xeon)."]}}